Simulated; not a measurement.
{"formula": "MnRhO4", "space_group": "P2_1/c", "property": "relaxed structure and formation energy", "method": {"name": "r²SCAN+U (U = 1.7 eV on Mn)", "program": "dft", "known_error": "On oxides and halides with a U in our tests, it missed measured formation enthalpies by 0.03 eV per atom and volumes by 1% on average. Its competing phases and elements may have used any of our builds. Put on one zero, their energies agreed within 0.13 meV per atom in nine of ten, but about one magnetic run in fifty ended in another state."}, "notes": ["A learned potential took the relaxation's first steps, and DFT finished it. No distortion of lower symmetry was looked for, except any that an order of spins or orbitals brings, so the crystal may be unstable against one.", "The hull is built from a list of measured and predicted phases of these elements, in the same method. Most of those were relaxed by a learned potential and then loosely by DFT, which in a few left the potential's cell as it was.", "The energies of the metals with a U, and of O₂, F₂ and Cl₂, each have a shift that is fitted to measured formation enthalpies.", "The states at the Fermi level are averaged over about 0.1 eV.", "A label such as O1 counts that element's sites, in the structure's order.", "The formation energy is relative to Mn's fitted energy, fcc Rh and O₂'s fitted energy.", "The calculation leaves out spin–orbit coupling, which is strong on Rh, and can change or remove the moments, and with them the order and any gap.", "r²SCAN+U can choose the wrong magnetic order, or give one to a crystal that really has none."], "caution": "Some of these results are doubtful; see the notes after them.", "values": {"formation_energy_eV_per_atom": -1.425, "energy_above_hull_meV_per_atom": 21, "band_gap_eV": 0.0, "states_at_fermi_level_per_eV_per_atom": 0.11, "unenhanced_sommerfeld_coefficient_mJ_per_K2_per_mol_of_atoms": 0.27, "density_g_per_cm3": 6.24, "volume_Å3_per_atom": 9.83, "magnetic_order": "ferrimagnetic", "kind_of_order_is_decided_in_this_method": false, "net_moment_μB_per_formula_unit": 2.0, "dimensions_of_bonding": 3, "is_polar": false, "nearest_neighbours_Å": {"Mn–O": 1.88, "Rh–O": 1.93}, "neighbours": {"Mn": "6 O (2 at 1.88, 2 at 1.89 and 2 at 1.91 Å) [MnO₆ octahedron, angles 81 to 99°]", "Rh": "6 O (2 at 1.93, 2 at 1.97 and 2 at 1.99 Å) [RhO₆ octahedron, angles 77 to 103°]", "O1": "2 Mn at 1.89 and 1.91 Å and 1 Rh at 1.99 Å", "O2": "1 Mn at 1.88 Å and 2 Rh at 1.93 and 1.97 Å"}, "shortest_distances_of_other_pairs_Å": {"Mn–Rh": 2.98, "Mn–Mn": 3.48, "Rh–Rh": 3.48}, "lowest_mixture_of_other_formulas": [{"formula": "MnO2", "space_group": "P4_2/mnm", "share_of_atoms": 0.5, "formation_energy_eV_per_atom": -1.836, "structure_is_from": "the Materials Project"}, {"formula": "RhO2", "space_group": "P4_2/mnm", "share_of_atoms": 0.5, "formation_energy_eV_per_atom": -1.055, "structure_is_from": "the Materials Project"}], "energy_above_that_mixture_meV_per_atom": 21}, "structure": {"cell": {"a": 5.375, "b": 4.422, "c": 5.382, "beta": 112.69}, "sites": [["Mn", "2a", 0, 0, 0], ["Rh", "2d", 0.5, 0, 0.5], ["O", "4e", 0.1494, 0.2137, 0.3294], ["O", "4e", 0.3357, 0.6968, 0.6447]], "relaxed_in": "r²SCAN+U (U = 1.7 eV on Mn)", "before_relaxation": {"source": "a calculated one from the Alexandria database", "space_group": "P2_1/c", "cell": {"a": 5.511, "b": 4.468, "c": 5.531, "beta": 113.26}, "sites": [["Mn", "2a", 0, 0, 0], ["Rh", "2d", 0.5, 0, 0.5], ["O", "4e", 0.1565, 0.219, 0.329], ["O", "4e", 0.3342, 0.7084, 0.6527]]}}, "notes_on_the_results": {"notes": ["Through its 6 O, Mn shares edges with 2 Rh, and corners with 4 Mn (Mn–O–Mn 132°) and 4 Rh. Through its 6 O, Rh shares edges with 2 Mn, and corners with 4 Mn and 4 Rh (Rh–O–Rh 127°).", "Another structure of this formula, one from Alexandria in space group I4_1md, lies 1 meV per atom above the crystal, which counts as a tie, and has nearly the same volume.", "The magnetic order is undecided, since the lowest states are too close to rank with confidence.", "Occupations of the d shells' natural orbitals, out of 1 for each spin, with U = 1.7 eV on Mn: Mn, majority 0.99 × 2, 0.98, 0.52, 0.48 and minority 0.31, 0.30, 0.15 × 2, 0.08.", "The electrons with a U may settle in several states, and this is the lowest that a search found in this cell.", "It has no gap, as the valence and conduction bands overlap, by at least 0.27 eV.", "The crystal comes out as a metal with its U, which suits insulators: a U favours moments, and an order of charges or orbitals that would open a gap can be missed."]}, "run_times": {"relaxation_and_ground_state": ["The learned potential PET-OMat, first guess at the structure, which DFT may not use (12 atoms): 10 s on 4 vCPUs (AMD EPYC).", "r²SCAN+U single point, 22 runs (12 atoms): from 5 s (60 k-points, spin-polarised, light settings) to 20 s (192 k-points, spin-polarised, light settings) on 4 vCPUs (AMD EPYC), summing to 4.6 min.", "r²SCAN+U single point, 23 runs (spin-polarised): from 7 s (12 atoms, 160 k-points, light settings) to 35 s (24 atoms, 360 k-points) on 16 vCPUs (AMD EPYC), summing to 5.5 min.", "r²SCAN+U search for the lowest filling of the orbitals, 2 runs (12 atoms, 24 k-points, spin-polarised, light settings): 10 to 61 s each on 4 vCPUs (AMD EPYC).", "r²SCAN+U relaxation, 3 runs (spin-polarised, 6 steps): from 25 s (12 atoms, 336 k-points) to 36 s (12 atoms, 350 k-points) on 16 vCPUs (AMD EPYC), summing to 90 s.", "r²SCAN+U single point, 3 runs (spin-polarised, light settings): from 15 s to 61 s (both of those: 12 atoms, 160 k-points) on 16 vCPUs (AMD EPYC), summing to 1.7 min.", "r²SCAN+U single point with band energies, 5 runs (12 atoms, 720 k-points, spin-polarised): from 18 s (bands at 11 k-points) to 36 s (bands at 519 k-points) on 16 vCPUs (AMD EPYC), summing to 2.0 min.", "Together these used 3.3 vCPU-hours."]}}